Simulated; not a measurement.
{"material": "amorphous Co₇₁P₁₇Nb₁₂", "nominal_atomic_percent": {"Co": 71.0, "Nb": 12.0, "P": 17.0}, "how_its_cells_were_made": "The learned potential PET-OMat-S 1.0 cooled 4 melts of about 100 atoms (starting temperature 1900 K) at 21 K/ps, with its pressure corrected to DFT's, to 45% of their starting temperature, and then to 300 K in a few ps. VASP, in r²SCAN at one k-point, with collinear spin from a ferromagnetic start, then relaxed each glass's atoms and volume at 0 K. So fast a quench leaves more disorder than a real glass has, and the composition may really crystallise or unmix.", "cell": "Number 1 of 4. One cell's values scatter about the glass's.", "atoms_in_the_cell": {"Co": 71, "Nb": 12, "P": 17}, "structure": {"method": "A learned potential's quench, relaxed in r²SCAN by VASP.", "cubic_cell_side_angstrom": 10.549, "positions_angstrom": {"Co": [[2.36, 7.84, 5.77], [7.44, 1.37, 5.56], [1.81, 0.1, 5.31], [4.7, 6.71, 1.39], [5.21, 5.33, 7.6], [7.04, 9.68, 3.98], [3.69, 3.83, 4.02], [0.45, 6.56, 6.99], [10.0, 1.94, 2.29], [3.39, 3.77, 8.17], [3.77, 9.26, 7.33], [9.56, 4.84, 2.64], [9.54, 0.44, 4.29], [5.76, 9.75, 5.96], [5.91, 0.02, 8.08], [0.1, 2.21, 8.52], [2.97, 0.16, 2.8], [3.73, 2.84, 0.03], [1.63, 5.61, 8.8], [1.43, 9.18, 1.39], [1.76, 0.17, 7.68], [5.28, 1.02, 4.33], [5.68, 9.53, 10.2], [3.83, 0.46, 9.32], [9.33, 6.97, 5.36], [5.54, 5.27, 5.29], [2.22, 2.48, 2.62], [7.85, 9.68, 9.05], [8.25, 7.4, 3.28], [5.45, 4.91, 2.96], [8.37, 5.32, 0.14], [7.08, 7.71, 5.56], [1.5, 3.67, 10.05], [5.64, 2.28, 7.85], [6.28, 3.16, 4.25], [3.75, 5.37, 9.88], [7.39, 3.98, 8.69], [5.72, 4.24, 0.8], [10.01, 10.04, 8.28], [0.35, 5.48, 0.46], [5.85, 7.12, 3.73], [3.31, 7.1, 8.11], [7.75, 7.81, 10.46], [3.59, 6.31, 3.92], [1.47, 4.84, 3.52], [9.1, 3.27, 6.73], [5.01, 2.53, 2.26], [5.49, 10.55, 2.17], [4.67, 7.29, 6.03], [0.66, 6.96, 2.36], [1.28, 8.87, 3.8], [9.87, 4.82, 8.62], [7.56, 3.7, 2.11], [9.18, 0.76, 10.5], [4.06, 0.84, 6.58], [4.48, 3.17, 6.05], [10.26, 1.08, 6.43], [7.72, 5.26, 4.21], [2.33, 7.07, 0.21], [2.2, 9.15, 9.55], [3.8, 9.09, 1.0], [8.71, 3.02, 4.27], [0.07, 9.13, 6.13], [7.82, 5.53, 6.65], [6.39, 8.48, 1.94], [6.09, 6.04, 9.9], [10.1, 4.87, 5.16], [8.13, 9.85, 6.56], [2.06, 2.38, 6.58], [8.78, 7.79, 7.56], [7.0, 6.14, 1.78]], "Nb": [[7.6, 1.31, 2.65], [8.18, 1.48, 8.14], [4.15, 9.02, 4.15], [1.43, 1.22, 0.47], [6.35, 1.69, 10.46], [9.41, 9.37, 2.04], [0.66, 2.7, 4.56], [9.33, 3.14, 0.05], [6.15, 7.9, 7.98], [3.01, 4.84, 1.63], [2.74, 5.2, 6.1], [10.35, 7.46, 9.6]], "P": [[0.82, 0.36, 2.95], [3.17, 1.71, 4.61], [6.9, 3.48, 6.43], [0.92, 6.66, 4.62], [2.37, 2.0, 8.78], [5.27, 3.82, 9.3], [3.98, 0.89, 0.95], [7.97, 6.17, 8.76], [2.78, 7.69, 2.39], [0.12, 9.78, 10.35], [7.46, 10.11, 0.72], [4.48, 7.66, 9.92], [0.62, 4.06, 7.0], [0.7, 3.64, 1.67], [9.24, 6.87, 1.37], [9.01, 8.95, 4.61], [1.45, 8.38, 7.69]]}}, "density": {"method": "The volume that VASP's r²SCAN gave after the learned potential's quench.", "known_error": "Against 31 measured amorphous metals it was 3% high on average, and its root-mean-square error in a change was 9%.", "g_per_cm3": 8.24}}